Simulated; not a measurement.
{"formula": "RbKBeBr4", "space_group": "P2_1/m", "property": "effective masses", "method": {"name": "r²SCAN+rVV10 without spin–orbit coupling or phonons, as the bare bands' conductivity masses, averaged over each edge's carriers at 300 K", "program": "The DFT code and BoltzTraP2 26.3.1", "known_error": "In our tests against HSE06 with spin–orbit coupling, r²SCAN's mean masses were 8% off for the electrons of 12 semiconductors and 13% off for the holes of nine, which were mostly too light."}, "notes": ["A carrier's mass is the harmonic mean over directions.", "The distance to the next band is the least at one k-point, among the states within 0.1 eV of the edge.", "Values are capped at 50 mₑ. A heavier mass is only rough, and the interpolation's noise can make it far too light.", "Coordinates of k are in the reciprocal axes of the conventional cell.", "The remaining notes are on the crystal's structure and ground state.", "The gap of a halide in r²SCAN+rVV10 is typically 25 to 35% too narrow, by our tests."], "caution": "Some of these results are doubtful; see the notes after them.", "values": {"electron_mass_mₑ": 0.36, "electron_masses_by_direction_mₑ": {"at 17° from c": 0.35, "at 17° from the normal to the bc plane": 0.36, "along b": 0.37}, "electron_density_of_states_mass_mₑ": 0.35, "effective_density_of_conduction_states_at_300_K_per_cm3": 5.3e+18, "conduction_bottom_at": "Γ", "distance_to_the_next_conduction_band_eV": 1.25, "hole_mass_mₑ": 1.6, "hole_masses_by_direction_mₑ": {"along b": 0.54, "at 6° from a": 22, "at 6° from the normal to the ab plane": "over 50"}, "hole_density_of_states_mass_mₑ": 5.9, "effective_density_of_valence_states_at_300_K_per_cm3": 3.6e+20, "valence_top_at": "zone-boundary point k = (0.5, 0, 0)", "distance_to_the_next_valence_band_eV": 0.01}, "structure": {"cell": {"a": 6.66, "b": 7.175, "c": 9.542, "beta": 110.44}, "sites": [["Rb", "2e", 0.1662, 0.25, 0.4024], ["K", "2e", 0.3051, 0.25, 0.9695], ["Be", "2e", 0.6777, 0.25, 0.7815], ["Br", "2e", 0.8459, 0.25, 0.0278], ["Br", "2e", 0.9023, 0.25, 0.6608], ["Br", "4f", 0.474, 0.0033, 0.7235]], "relaxed_in": "r²SCAN+rVV10", "starting_structure": "a calculated one from the Alexandria database"}, "ground_state": {"method": "r²SCAN+rVV10", "program": "dft", "energy_above_hull_meV_per_atom": 0, "magnetic_order": "none"}, "notes_on_the_results": {"notes": ["Holes, whose edge lies at the zone-boundary point k = (0.5, 0, 0): 0.54 mₑ along b, 22.2 at 6° from a and 85 at 6° from the normal to the ab plane, with a harmonic mean of 1.58. Their density-of-states mass, with all bands and valleys, is 5.91 mₑ. At the edge's own wavevector, the next band lies 0.03 eV lower. Among the states within 0.1 eV of the edge, that vertical distance falls to about 0.01 eV.", "HSE06 puts the valence top at Γ, so the holes' masses may differ from these.", "With spin–orbit coupling the valence top is at Γ, so the holes' masses may differ from these."]}, "run_times": {"this_property": ["r²SCAN+rVV10 single point with band energies, 6 runs (14 atoms, 24 k-points): from 7 s (bands at 52 k-points) to 18 s (bands at 253 k-points) on 16 vCPUs, summing to 69 s.", "BoltzTraP2, band interpolation and Boltzmann transport (14 atoms, 9 bands, 593 irreducible k-points): 21 s on 4 vCPUs (Intel Xeon).", "Together these used 20 vCPU-minutes."]}}